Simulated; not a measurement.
{"formula": "C16H11F3N2O3", "space_group": "P-1", "property": "band gap", "method": {"name": "HSE06, without phonons or spin–orbit coupling, but for the values that name the coupling", "program": "dft", "known_error": ""}, "notes": ["Coordinates of k are in the reciprocal axes of the conventional cell."], "caution": "The crystal's structure or ground state is in some doubt; see the notes after the results.", "values": {"band_gap_eV": 3.35, "gap_type": "direct", "valence_top_at": "zone-boundary point k = (0, 0, 0.5)", "conduction_bottom_at": "zone-boundary point k = (0, 0, 0.5)", "least_direct_gap_eV": 3.35, "band_gap_with_spin_orbit_eV": 3.35}, "structure": {"cell": {"a": 7.037, "b": 9.912, "c": 11.087, "alpha": 70.45, "beta": 69.85, "gamma": 78.98}, "sites": [["C", "2i", 0.0039, 0.3397, 0.2233], ["C", "2i", 0.0698, 0.0186, 0.2322], ["C", "2i", 0.0851, 0.1377, 0.12], ["C", "2i", 0.0887, 0.3438, 0.4186], ["C", "2i", 0.1314, 0.5338, 0.7928], ["C", "2i", 0.1441, 0.3004, 0.3018], ["C", "2i", 0.163, 0.8867, 0.2159], ["C", "2i", 0.1881, 0.1284, 0.9906], ["C", "2i", 0.2208, 0.315, 0.4936], ["C", "2i", 0.2721, 0.8761, 0.087], ["C", "2i", 0.2813, -0.003, 0.9752], ["C", "2i", 0.3371, 0.2298, 0.261], ["C", "2i", 0.3391, 0.6239, 0.1671], ["C", "2i", 0.4103, 0.2416, 0.4534], ["C", "2i", 0.4529, 0.7865, 0.4622], ["C", "2i", 0.4688, 0.1997, 0.337], ["H", "2i", -0.0124, 0.0285, 0.3318], ["H", "2i", 0.0588, 0.5996, 0.5507], ["H", "2i", 0.1529, 0.7942, 0.3033], ["H", "2i", 0.1972, 0.2231, 0.9046], ["H", "2i", 0.1786, 0.3488, 0.5836], ["H", "2i", 0.1759, 0.6141, 0.212], ["H", "2i", 0.3655, -0.0142, 0.8765], ["H", "2i", 0.3871, 0.2019, 0.1678], ["H", "2i", 0.4096, 0.6173, 0.2429], ["H", "2i", 0.4092, 0.5388, 0.1203], ["H", "2i", 0.3829, 0.8559, 0.6951], ["O", "2i", 0.1837, 0.4348, 0.744], ["O", "2i", 0.2068, 0.5366, 0.8947], ["O", "2i", 0.3759, 0.7553, 0.0611], ["N", "2i", 0.0094, 0.726, 0.8627], ["N", "2i", 0.1324, 0.6578, 0.9334], ["F", "2i", 0.2808, 0.8687, 0.5024], ["F", "2i", 0.3956, 0.6633, 0.4633], ["F", "2i", 0.455, 0.1459, 0.6678]], "relaxed_in": "r²SCAN+rVV10", "starting_structure": "a measured one from the Crystallography Open Database"}, "ground_state": {"method": "r²SCAN+rVV10", "program": "dft", "energy_above_hull_meV_per_atom": 363, "band_gap_eV": 2.62, "magnetic_order": "none"}, "notes_on_the_results": {"notes": ["The conduction bands are as low at a point near k = (−0.06, 0.29, 0.28), to within 0.01 eV.", "Spin–orbit coupling doesn't change the gap in r²SCAN on this structure, and so is taken not to change HSE06's.", "The remaining notes are on the crystal's structure and ground state.", "Its volume ends 9% smaller and its cell's a ends 6% shorter than in the measured structure from which it began. The calculation leaves out thermal and zero-point expansion."]}, "run_times": {"this_property": ["HSE06 single point with band energies (70 atoms, 18 k-points, bands at 7 k-points): 48 s on 32 vCPUs (Intel Xeon).", "r²SCAN single point, 2 runs (70 atoms): 20 s (18 k-points) and 39 s (60 k-points) on 16 vCPUs (Intel Xeon).", "r²SCAN single point with band energies, 2 runs (70 atoms, 18 k-points): 51 s (bands at 45 k-points) and 58 s (bands at 78 k-points) on 16 vCPUs (Intel Xeon).", "r²SCAN+SOC single point with band energies (70 atoms, 18 k-points, with a search for the band edges over many further k-points): 46 s on 16 vCPUs (Intel Xeon).", "Together these used 83 vCPU-minutes.", "Of these, the runs added for a study of the band edges with spin–orbit coupling (methods run: r²SCAN, r²SCAN+SOC) used 57 vCPU-minutes.", "A calculation may also rest on runs that weren't added for it."]}}